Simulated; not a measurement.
{"formula": "BiScTe3", "space_group": "R3m", "property": "relaxed structure and formation energy", "method": {"name": "r²SCAN+rVV10", "program": "dft", "known_error": "On layered crystals in our tests, it missed measured formation enthalpies by 0.08 eV per atom and volumes by 1.9% on average. Its competing phases and elements may have used one too. Put on one zero, their energies agreed within 0.13 meV per atom in nine of ten, but about one magnetic run in fifty ended in another state."}, "notes": ["A learned potential took the relaxation's first steps, and DFT finished it. No distortion of lower symmetry was looked for, except any that an order of spins or orbitals brings, so the crystal may be unstable against one.", "The hull is built from a list of measured and predicted phases of these elements, in the same method. Most of those were relaxed by a learned potential and then loosely by DFT, which in a few left the potential's cell as it was.", "In our tests the cohesive energies of 22 transition metals missed by 0.4 eV per atom on average, and a compound carries its elements' errors in proportion.", "Without spin–orbit coupling, which lowers free atoms of Tl, Pb, Bi and Po, the cohesive energy is too high.", "A label such as Te1 counts that element's sites, in the structure's order.", "Our list of phases has no other structure of this formula, so none was compared.", "Without spin–orbit coupling, the gap in r²SCAN+rVV10 of a compound of Pb, Bi or Po can be far wider than the real one, as it is in PbTe and Bi₂Te₃.", "With spin–orbit coupling a gap in r²SCAN+rVV10 is usually too narrow, so it needn't be nearer the real one than the gap without."], "structure": {"cell": {"a": 4.248, "c": 30.965}, "sites": [["Bi", "3a", 0, 0, 0], ["Sc", "3a", 0, 0, 0.2038], ["Te", "3a", 0, 0, 0.3895], ["Te", "3a", 0, 0, 0.5946], ["Te", "3a", 0, 0, 0.8221]], "relaxed_in": "r²SCAN+rVV10", "before_relaxation": {"source": "a calculated one, made by putting other elements into a structure from the Materials Project or the Crystallography Open Database and relaxing it with the learned potential PET-OMat", "space_group": "R3m", "cell": {"a": 4.285, "c": 31.604}, "sites": [["Bi", "3a", 0, 0, 0], ["Sc", "3a", 0, 0, 0.206], ["Te", "3a", 0, 0, 0.3891], ["Te", "3a", 0, 0, 0.5966], ["Te", "3a", 0, 0, 0.8256]]}}, "values": {"formation_energy_eV_per_atom": -0.832, "energy_above_hull_meV_per_atom": 23, "cohesive_energy_eV_per_atom": 3.69, "band_gap_eV": 1.0, "gap_is_direct": false, "least_direct_gap_eV": 1.24, "density_g_per_cm3": 6.55, "volume_Å3_per_atom": 32.27, "magnetic_order": "none", "formation_energy_with_spin_orbit_eV_per_atom": -0.792, "band_gap_with_spin_orbit_eV": 0.0, "states_at_fermi_level_with_spin_orbit_per_eV_per_atom": null, "dimensions_of_bonding": 2, "is_polar": true, "nearest_neighbours_Å": {"Sc–Te": 2.87, "Bi–Te": 3.01}, "neighbours": {"Bi": "6 Te (3 at 3.01 and 3 at 3.32 Å)", "Sc": "6 Te (3 at 2.87 and 3 at 3.03 Å) [ScTe₆ octahedron, angles 88 to 95°]", "Te1": "3 Bi at 3.01 Å", "Te2": "3 Sc at 3.03 Å and 3 Bi at 3.32 Å", "Te3": "3 Sc at 2.87 Å"}, "lowest_mixture_of_other_formulas": [{"formula": "Bi2Te3", "space_group": "R-3m", "share_of_atoms": 0.5, "formation_energy_eV_per_atom": -0.268, "structure_is_from": "the Materials Project"}, {"formula": "Sc2Te3", "space_group": "Fddd", "share_of_atoms": 0.5, "formation_energy_eV_per_atom": -1.442, "structure_is_from": "the Materials Project"}], "energy_above_that_mixture_meV_per_atom": 23}, "notes_on_the_results": {"notes": ["The values with spin–orbit coupling rest on a further run, with no atom moved. All the others leave it out. In our tests on four compounds of Pb, formation energies lay 0.12 eV per atom below measured enthalpies on average without the coupling, and 0.03 below with it. Its states at the Fermi level have no value with spin–orbit coupling, since the mesh of k-points doesn't resolve so few.", "Through its 6 Te, Bi shares edges with 6 Bi and 3 Sc, and corners with 3 Sc. Through its 6 Te, Sc shares edges with 3 Bi and 6 Sc, and corners with 3 Bi.", "The strongest bonds, judged by their lengths, form layers, and the shortest contact between those is Te–Te at 3.93 Å.", "The formation energy is relative to rhombohedral Bi, hcp Sc (ferromagnetic in r²SCAN+rVV10, unlike the real metal; the moments lower that metal by about 40 meV per Sc atom) and trigonal Te.", "No moments survive from a start with parallel spins.", "The band gap is indirect, from the zone-boundary point k = (0, 0, 1.5) to the zone-boundary point k = (0, 0.5, 1). The least direct gap lies at a point near k = (0.03, 0.01, 1.5). Here k is in the reciprocal axes of the conventional cell.", "With spin–orbit coupling any gap is at most 0.03 eV."]}, "run_times": {"relaxation_and_ground_state": ["r²SCAN+rVV10 single point, 2 runs (5 atoms): 5 s (49 k-points) and 6 s (64 k-points, spin-polarised) on 4 vCPUs.", "r²SCAN+rVV10 relaxation, 2 runs (5 atoms): 6 s (64 k-points, 8 steps) and 20 s (338 k-points, 7 steps) on 4 vCPUs (AMD EPYC).", "r²SCAN+rVV10 single point with band energies, 4 runs (5 atoms, 64 k-points): from 8 s (bands at 19 k-points) to 27 s (bands at 49 k-points) on 4 vCPUs, summing to 55 s.", "r²SCAN+rVV10+SOC single point with band energies (5 atoms, 49 k-points, bands at 10 k-points): 11 s on 4 vCPUs (Intel Xeon 6975P-C).", "r²SCAN+rVV10+SOC single point with density of states (5 atoms, 121 k-points, 968-point k-mesh for the density of states): 25 s on 4 vCPUs (AMD EPYC 9R45).", "Together these used 8.5 vCPU-minutes."]}}